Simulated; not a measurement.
{"formula": "KUVO6", "space_group": "P2_1/c", "property": "electric field gradients and quadrupole couplings", "method": {"name": "r²SCAN", "program": "dft", "known_error": "In our tests on 74 crystals, 83 quadrupole couplings of various elements lay typically 10% from the measured ones, and within 25% four times in five, though small ones can be far off."}, "notes": ["The gradients are for atoms at rest. Vzz is the tensor's principal value of largest size. A coupling is the size of eQVzz/h, for the isotope's tabulated quadrupole moment Q (Stone, IAEA, INDC(NDS)-0833, 2021). A site's number counts its element's sites in the structure's order. The gradients are calculated with harder PAW data than usual, which can change the gradients at elements other than U by about a tenth.", "Spin–orbit coupling is left out, which can move the gradients at and beside U. In our tests it moved some heavy elements' by next to nothing, and Bi's in Bi₂Se₃ by over half.", "The remaining notes are on the crystal's structure and ground state.", "Where empty 5f levels set the gap, that in r²SCAN can be far narrower than a hybrid functional's, and we haven't tested it against measurement.", "With spin–orbit coupling a gap in r²SCAN is usually too narrow, so it needn't be nearer the real one than the gap without."], "caution": "Some of these results are doubtful; see the notes after them.", "values": {"sites": {"K": {"Vzz_1e21_V_per_m2": -1.73, "asymmetry": 0.71, "isotope": "39K", "quadrupole_coupling_size_MHz": 2.52, "highest_NQR_line_MHz": 1.36}, "U": {"Vzz_1e21_V_per_m2": 90.5, "asymmetry": 0.25, "Vzz_axis": "towards a neighbouring O"}, "V": {"Vzz_1e21_V_per_m2": 0.86, "asymmetry": 0.99, "isotope": "51V", "quadrupole_coupling_size_MHz": 1.08, "highest_NQR_line_MHz": 0.207}, "O1": {"Vzz_1e21_V_per_m2": 0.52, "asymmetry": 0.9, "isotope": "17O", "quadrupole_coupling_size_MHz": 0.323, "highest_NQR_line_MHz": 0.087}, "O2": {"Vzz_1e21_V_per_m2": 1.19, "asymmetry": 0.18, "isotope": "17O", "quadrupole_coupling_size_MHz": 0.736, "highest_NQR_line_MHz": 0.219}, "O3": {"Vzz_1e21_V_per_m2": 1.15, "asymmetry": 0.74, "isotope": "17O", "quadrupole_coupling_size_MHz": 0.714, "highest_NQR_line_MHz": 0.197}, "O4": {"Vzz_1e21_V_per_m2": -3.89, "asymmetry": 0.36, "isotope": "17O", "quadrupole_coupling_size_MHz": 2.41, "highest_NQR_line_MHz": 0.706}, "O5": {"Vzz_1e21_V_per_m2": -4.54, "asymmetry": 0.22, "isotope": "17O", "quadrupole_coupling_size_MHz": 2.81, "highest_NQR_line_MHz": 0.835}, "O6": {"Vzz_1e21_V_per_m2": -3.98, "asymmetry": 0.34, "isotope": "17O", "quadrupole_coupling_size_MHz": 2.46, "highest_NQR_line_MHz": 0.723}}}, "structure": {"cell": {"a": 7.079, "b": 8.28, "c": 10.502, "beta": 102.88}, "sites": [["K", "4e", 0.0061, 0.1758, 0.3136], ["U", "4e", 0.4994, 0.5201, 0.683], ["V", "4e", 0.3808, 0.6446, 0.0167], ["O", "4e", 0.1542, 0.6204, 0.9505], ["O", "4e", 0.2484, 0.037, 0.1614], ["O", "4e", 0.2477, 0.0762, 0.7923], ["O", "4e", 0.3994, 0.7079, 0.1865], ["O", "4e", 0.4467, 0.6554, 0.4804], ["O", "4e", 0.5251, 0.5588, 0.9028]], "relaxed_in": "r²SCAN", "starting_structure": "a calculated one from the Materials Project"}, "ground_state": {"method": "r²SCAN", "program": "dft", "energy_above_hull_meV_per_atom": 9, "magnetic_order": "none"}, "notes_on_the_results": {"notes": ["Where the asymmetry is near 1, Vzz's sign and axis say little.", "The remaining notes are on the crystal's structure and ground state.", "The crystal lies 9 meV per atom above another structure of this formula, one from the Materials Project in space group P2_1/c too but with its atoms arranged differently.", "The ground state's band edges weren't searched for again with spin–orbit coupling, so its gap with that may be too wide."]}, "run_times": {"this_property": ["r²SCAN single point with electric field gradients (36 atoms, 72 k-points, 800 eV cutoff): 55 s on 16 vCPUs (Intel Xeon)."]}}